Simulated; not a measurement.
{"series": "on several surfaces: first BF₃ dissociates at its bond to F; and in this step the two parts join again and leave", "what_changes": "the surface", "about": "These values are gathered from the members' own records, and the series may have further members that aren't given here. A pair of members is compared in the methods that have both. The methods disagree on it if two put it in opposite orders, each by more than any stated margin, and it's otherwise too close to tell if one is within that margin. Signs are counted likewise. A percentage is null where the mean size is within the margin. Agreement between methods doesn't show that they're right.", "quantities": [{"quantity": "the barrier from the lowest earlier minimum on the surface to the saddle, in eV", "methods_and_checks": [{"for": ["bare Al(111)", "bare Cu(111)", "bare Ir(111)", "bare Mo(110)", "bare Pt(111)", "bare Ru(0001)", "bare Ta(110)", "bare W(110)"], "about": "Plane-wave PAW DFT on slabs in the DFT code, with no zero-point terms. A learned potential proposed the structures, r²SCAN+rVV10 converged them, and any other method is a single point on those. This sort of step hasn't been checked against measurements. Where 17 of our saddles' energies from the gas were set against experiments, mostly for small molecules on silicon and metals, r²SCAN+rVV10 was off by 0.38 eV on average (70% of their mean size), and too low in 16. On the same structures the error was 0.30 eV (55%) in rev-vdW-DF2, 0.28 eV (51%) in RPBE. RPBE has no dispersion term, so can put a state that dispersion binds, as it does a large adsorbed molecule, far too high. The methods' agreement is therefore also counted without it."}, {"for": ["bare Co(0001)", "bare Rh(111)"], "about": "Plane-wave PAW DFT on slabs in the DFT code, with no zero-point terms. A learned potential proposed the structures, r²SCAN+rVV10 converged them, and any other method is a single point on those. This sort of step hasn't been checked against measurements. Where 17 of our saddles' energies from the gas were set against experiments, mostly for small molecules on silicon and metals, r²SCAN+rVV10 was off by 0.38 eV on average (70% of their mean size), and too low in 16. On the same structures the error was 0.30 eV (55%) in rev-vdW-DF2, 0.28 eV (51%) in RPBE. The methods' agreement is therefore also counted without them."}], "members": [{"member": "bare Al(111)", "note": "Its own record lists a doubt. No saddle was sought for its molecule's release from the metal.", "r²SCAN+rVV10": 0.03, "rev-vdW-DF2": 0.05, "RPBE": 0.1}, {"member": "bare Co(0001)", "r²SCAN+rVV10": 0.46, "rev-vdW-DF2": 0.41, "RPBE": 0.4}, {"member": "bare Cu(111)", "r²SCAN+rVV10": 0.28, "rev-vdW-DF2": 0.21, "RPBE": 0.22}, {"member": "bare Ir(111)", "note": "A path with no barrier was found."}, {"member": "bare Mo(110)", "note": "Its own record lists a doubt. No saddle was sought for its molecule's release from the metal.", "r²SCAN+rVV10": 0.35, "rev-vdW-DF2": 0.32, "RPBE": 0.37}, {"member": "bare Pt(111)", "note": "Its own record lists a doubt. On a finer k-mesh, r²SCAN+rVV10 gives 0.13 eV. Its saddle is very loose, or another motion's.", "r²SCAN+rVV10": 0.15, "rev-vdW-DF2": 0.18, "RPBE": 0.27}, {"member": "bare Rh(111)", "note": "Its own record lists a doubt.", "r²SCAN+rVV10": 0.14, "rev-vdW-DF2": 0.08, "RPBE": 0.01}, {"member": "bare Ru(0001)", "r²SCAN+rVV10": 0.23, "rev-vdW-DF2": 0.19, "RPBE": 0.18}, {"member": "bare Ta(110)", "note": "Its own record lists a doubt. No saddle was sought for its molecule's release from the metal.", "r²SCAN+rVV10": 0.78, "rev-vdW-DF2": 0.65, "RPBE": 0.63}, {"member": "bare W(110)", "note": "Its own record lists a doubt. No saddle was sought for its molecule's release from the metal.", "r²SCAN+rVV10": 0.28, "rev-vdW-DF2": 0.22, "RPBE": 0.17}], "agreement": {"margin": 0.03, "rev-vdW-DF2 against r²SCAN+rVV10": {"on_each_member's_sign": {"agree": 8, "disagree": 0, "too_close_to_tell": 1}, "on_each_pair's_order": {"agree": 29, "disagree": 0, "too_close_to_tell": 7}, "mean_difference": -0.0433, "mean_absolute_difference_as_percent_of_the_mean_size": 18.1, "mean_absolute_difference_in_changes_between_members_as_percent_of_their_mean_size": 22.4}, "RPBE against r²SCAN+rVV10": {"on_each_member's_sign": {"agree": 7, "disagree": 0, "too_close_to_tell": 2}, "on_each_pair's_order": {"agree": 28, "disagree": 4, "too_close_to_tell": 4}, "mean_difference": -0.0389, "mean_absolute_difference_as_percent_of_the_mean_size": 28.5, "mean_absolute_difference_in_changes_between_members_as_percent_of_their_mean_size": 44.2}}}, {"quantity": "the largest rise on the whole way from the reactants to the products, any desorption included, in eV", "methods_and_checks": [{"for": ["bare Al(111)", "bare Cu(111)", "bare Ir(111)", "bare Mo(110)", "bare Pt(111)", "bare Ru(0001)", "bare Ta(110)", "bare W(110)"], "about": "Plane-wave PAW DFT on slabs in the DFT code, with no zero-point terms. A learned potential proposed the structures, r²SCAN+rVV10 converged them, and any other method is a single point on those. This sort of step hasn't been checked against measurements. Where 17 of our saddles' energies from the gas were set against experiments, mostly for small molecules on silicon and metals, r²SCAN+rVV10 was off by 0.38 eV on average (70% of their mean size), and too low in 16. On the same structures the error was 0.30 eV (55%) in rev-vdW-DF2, 0.28 eV (51%) in RPBE. RPBE has no dispersion term, so can put a state that dispersion binds, as it does a large adsorbed molecule, far too high. The methods' agreement is therefore also counted without it."}, {"for": ["bare Co(0001)", "bare Rh(111)"], "about": "Plane-wave PAW DFT on slabs in the DFT code, with no zero-point terms. A learned potential proposed the structures, r²SCAN+rVV10 converged them, and any other method is a single point on those. This sort of step hasn't been checked against measurements. Where 17 of our saddles' energies from the gas were set against experiments, mostly for small molecules on silicon and metals, r²SCAN+rVV10 was off by 0.38 eV on average (70% of their mean size), and too low in 16. On the same structures the error was 0.30 eV (55%) in rev-vdW-DF2, 0.28 eV (51%) in RPBE. The methods' agreement is therefore also counted without them."}], "members": [{"member": "bare Al(111)", "note": "Its own record lists a doubt. No saddle was sought for its molecule's release from the metal.", "r²SCAN+rVV10": 0.03, "rev-vdW-DF2": 0.05, "RPBE": 0.1}, {"member": "bare Co(0001)", "r²SCAN+rVV10": 0.46, "rev-vdW-DF2": 0.41, "RPBE": 0.4}, {"member": "bare Cu(111)", "r²SCAN+rVV10": 0.28, "rev-vdW-DF2": 0.21, "RPBE": 0.22}, {"member": "bare Ir(111)", "note": "No saddle was found.", "r²SCAN+rVV10": 0.33, "rev-vdW-DF2": 0.18, "RPBE": 0.0}, {"member": "bare Mo(110)", "note": "Its own record lists a doubt. No saddle was sought for its molecule's release from the metal.", "r²SCAN+rVV10": 0.89, "rev-vdW-DF2": 0.64, "RPBE": 0.37}, {"member": "bare Pt(111)", "note": "Its own record lists a doubt.", "r²SCAN+rVV10": 0.34, "rev-vdW-DF2": 0.18, "RPBE": 0.27}, {"member": "bare Rh(111)", "note": "Its own record lists a doubt.", "r²SCAN+rVV10": 0.36, "rev-vdW-DF2": 0.18, "RPBE": 0.01}, {"member": "bare Ru(0001)", "r²SCAN+rVV10": 0.37, "rev-vdW-DF2": 0.19, "RPBE": 0.18}, {"member": "bare Ta(110)", "note": "Its own record lists a doubt. No saddle was sought for its molecule's release from the metal.", "r²SCAN+rVV10": 1.8, "rev-vdW-DF2": 1.31, "RPBE": 0.63}, {"member": "bare W(110)", "note": "Its own record lists a doubt. No saddle was sought for its molecule's release from the metal.", "r²SCAN+rVV10": 0.92, "rev-vdW-DF2": 0.61, "RPBE": 0.17}], "agreement": {"margin": 0.03, "rev-vdW-DF2 against r²SCAN+rVV10": {"on_each_member's_sign": {"agree": 9, "disagree": 0, "too_close_to_tell": 1}, "on_each_pair's_order": {"agree": 34, "disagree": 0, "too_close_to_tell": 11}, "mean_difference": -0.182, "mean_absolute_difference_as_percent_of_the_mean_size": 32.2, "mean_absolute_difference_in_changes_between_members_as_percent_of_their_mean_size": 31.5}, "RPBE against r²SCAN+rVV10": {"on_each_member's_sign": {"agree": 7, "disagree": 0, "too_close_to_tell": 3}, "on_each_pair's_order": {"agree": 29, "disagree": 8, "too_close_to_tell": 8}, "mean_difference": -0.343, "mean_absolute_difference_as_percent_of_the_mean_size": 61.8, "mean_absolute_difference_in_changes_between_members_as_percent_of_their_mean_size": 81.7}}}, {"quantity": "the reaction energy, in eV", "methods_and_checks": [{"for": ["bare Al(111)", "bare Cu(111)", "bare Ir(111)", "bare Mo(110)", "bare Pt(111)", "bare Ru(0001)", "bare Ta(110)", "bare W(110)"], "about": "Plane-wave PAW DFT on slabs in the DFT code, with no zero-point terms. A learned potential proposed the structures, r²SCAN+rVV10 converged them, and any other method is a single point on those. This sort of step hasn't been checked against measurements. Where 17 of our saddles' energies from the gas were set against experiments, mostly for small molecules on silicon and metals, r²SCAN+rVV10 was off by 0.38 eV on average (70% of their mean size), and too low in 16. On the same structures the error was 0.30 eV (55%) in rev-vdW-DF2, 0.28 eV (51%) in RPBE. RPBE has no dispersion term, so can put a state that dispersion binds, as it does a large adsorbed molecule, far too high. The methods' agreement is therefore also counted without it."}, {"for": ["bare Co(0001)", "bare Rh(111)"], "about": "Plane-wave PAW DFT on slabs in the DFT code, with no zero-point terms. A learned potential proposed the structures, r²SCAN+rVV10 converged them, and any other method is a single point on those. This sort of step hasn't been checked against measurements. Where 17 of our saddles' energies from the gas were set against experiments, mostly for small molecules on silicon and metals, r²SCAN+rVV10 was off by 0.38 eV on average (70% of their mean size), and too low in 16. On the same structures the error was 0.30 eV (55%) in rev-vdW-DF2, 0.28 eV (51%) in RPBE. The methods' agreement is therefore also counted without them."}], "members": [{"member": "bare Al(111)", "note": "Its own record lists a doubt. No saddle was sought for its molecule's release from the metal.", "r²SCAN+rVV10": -0.17, "rev-vdW-DF2": -0.11, "RPBE": -0.58}, {"member": "bare Co(0001)", "r²SCAN+rVV10": -0.03, "rev-vdW-DF2": -0.49, "RPBE": -1.2}, {"member": "bare Cu(111)", "r²SCAN+rVV10": -0.85, "rev-vdW-DF2": -1.2, "RPBE": -1.85}, {"member": "bare Ir(111)", "rev-vdW-DF2": -0.73, "RPBE": -1.35}, {"member": "bare Mo(110)", "note": "Its own record lists a doubt. No saddle was sought for its molecule's release from the metal.", "r²SCAN+rVV10": 0.85, "rev-vdW-DF2": 0.59, "RPBE": -0.1}, {"member": "bare Pt(111)", "note": "Its own record lists a doubt.", "r²SCAN+rVV10": -0.9, "rev-vdW-DF2": -1.12, "RPBE": -1.64}, {"member": "bare Rh(111)", "note": "Its own record lists a doubt.", "r²SCAN+rVV10": -0.48, "rev-vdW-DF2": -0.78, "RPBE": -1.54}, {"member": "bare Ru(0001)", "r²SCAN+rVV10": -0.05, "rev-vdW-DF2": -0.32, "RPBE": -1.05}, {"member": "bare Ta(110)", "note": "Its own record lists a doubt. No saddle was sought for its molecule's release from the metal.", "r²SCAN+rVV10": 1.8, "rev-vdW-DF2": 1.31, "RPBE": 0.61}, {"member": "bare W(110)", "note": "Its own record lists a doubt. No saddle was sought for its molecule's release from the metal.", "r²SCAN+rVV10": 0.8, "rev-vdW-DF2": 0.51, "RPBE": -0.2}]}]}